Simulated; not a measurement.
{"formula": "KAlF4", "space_group": "P4/mmm", "property": "relaxed structure and formation energy", "method": {"name": "r²SCAN", "program": "dft", "known_error": "On oxides and halides in our tests, it missed measured formation enthalpies by 0.07 eV per atom and volumes by 1% on average. Its competing phases and elements may have used any of our builds. Put on one zero, their energies agreed within 0.13 meV per atom in nine of ten, but about one magnetic run in fifty ended in another state."}, "notes": ["A learned potential took the relaxation's first steps, and DFT finished it. No distortion of lower symmetry was looked for, except any that an order of spins or orbitals brings, so the crystal may be unstable against one.", "The hull is built from a list of measured and predicted phases of these elements, in the same method. Most of those were relaxed by a learned potential and then loosely by DFT, which in a few left the potential's cell as it was.", "A label such as F1 counts that element's sites, in the structure's order.", "The formation energy is relative to bcc K, fcc Al and F₂ molecules.", "A real form can lie above another if it is made at high pressure or temperature. DFT can also misrank two forms, as r²SCAN puts rutile above anatase, and hcp Co above bcc.", "The gap of a halide in r²SCAN is typically 25 to 35% too narrow, by our tests."], "structure": {"cell": {"a": 3.619, "c": 6.165}, "sites": [["K", "1a", 0, 0, 0], ["Al", "1d", 0.5, 0.5, 0.5], ["F", "2e", 0, 0.5, 0.5], ["F", "2h", 0.5, 0.5, 0.213]], "relaxed_in": "r²SCAN", "before_relaxation": {"source": "a calculated one from the Materials Project", "space_group": "P4/mmm", "cell": {"a": 3.607, "c": 6.175}, "sites": [["K", "1a", 0, 0, 0], ["Al", "1d", 0.5, 0.5, 0.5], ["F", "2e", 0, 0.5, 0.5], ["F", "2h", 0.5, 0.5, 0.2128]]}}, "values": {"formation_energy_eV_per_atom": -3.638, "energy_above_hull_meV_per_atom": 15, "cohesive_energy_eV_per_atom": 4.96, "band_gap_eV": 7.92, "gap_is_direct": false, "least_direct_gap_eV": 8.38, "density_g_per_cm3": 2.92, "volume_Å3_per_atom": 13.46, "magnetic_order": "none", "dimensions_of_bonding": 3, "is_polar": false, "nearest_neighbours_Å": {"Al–F": 1.77, "K–F": 2.88}, "neighbours": {"K": "8 F at 2.88 Å [distorted KF₈ cube]", "Al": "6 F (2 at 1.77 and 4 at 1.81 Å) [AlF₆ octahedron]", "F1": "2 Al at 1.81 Å (180° apart)", "F2": "1 Al at 1.77 Å and 4 K at 2.88 Å"}, "shortest_distances_of_other_pairs_Å": {"K–K": 3.62, "Al–Al": 3.62}, "lowest_mixture_of_other_formulas": [{"formula": "K2AlF5", "space_group": "Pnma", "share_of_atoms": 0.667, "formation_energy_eV_per_atom": -3.531, "structure_is_by_analogy": true}, {"formula": "AlF3", "space_group": "R-3c", "share_of_atoms": 0.333, "formation_energy_eV_per_atom": -3.87, "structure_is_from": "the Materials Project"}], "energy_above_that_mixture_meV_per_atom": 6}, "measured": ["Measured on KAlF4 (P4/mbm): volume 13.05 Å³/atom (diffraction).", "Measured on KAlF4 (P4/mbm): volume 13.06 Å³/atom (diffraction)."], "notes_on_the_results": {"notes": ["Through its 6 F, Al shares corners with 4 Al (Al–F–Al 180°). That count leaves out K.", "The crystal lies 15 meV per atom above another structure of this formula, a measured one (COD 1000208) in space group P2_1/m. That structure has a formation energy of −3.653 eV per atom and 13.7 Å³ per atom, and is listed with 24 atoms in its primitive cell. On its own mesh of k-points, that structure's gap is 8.0 eV in r²SCAN.", "The relaxed crystal is itself among the listed phases, one from the Materials Project, and the Materials Project or the COD lists a sample in its space group.", "No moments survive from a start with parallel spins.", "The band gap is indirect, from X to Γ. The least direct gap lies at Γ."]}, "run_times": {"relaxation_and_ground_state": ["The learned potential PET-MAD, first guess at the structure, which DFT may not use (6 atoms): 15 s on 4 vCPUs (Intel Xeon).", "r²SCAN single point, 2 runs (6 atoms): 5 s (128 k-points, spin-polarised) and 6 s (486 k-points) on 4 vCPUs (AMD EPYC).", "r²SCAN relaxation (6 atoms, 128 k-points, 5 steps): 7 s on 4 vCPUs (AMD EPYC).", "r²SCAN single point with band energies, 2 runs (6 atoms, 128 k-points): 4 s (bands at 7 k-points) and 7 s (bands at 89 k-points) on 4 vCPUs (AMD EPYC).", "Together these used 2.9 vCPU-minutes."]}}